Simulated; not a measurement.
{"material": "amorphous SiO₂/largely crystalline HfO₂ with an oxide layer of 50% B and 50% Bi", "family": "dipole layers between amorphous silica and largely crystalline hafnia", "design": {"dopant": "Bi", "codopant": "B", "share": 50}, "added_cations_1e14_per_cm2": {"B": 3.63, "Bi": 3.63}, "method": "Learned potentials made this structure. NEP89 quenched the two films, and PET-MAD relaxed them, and then, with every mass set to 25 u, melted the middle of the stack at 5000 K, held it at 3200 K for 4.5 ps, cooled it to 1400 K in 9 ps and then to 100 K, and relaxed it. r²SCAN at 500 eV (PAW, Γ point, dipole correction) then relaxed it for up to 12 steps, towards 0.12 eV/Å. Atoms tagged 0 stayed where the potentials put them, and those tagged 2 moved as one body. The undoped stacks' and crystalline oxides' values were calculated beforehand in the DFT code, with the same PAW files. A threshold shift is the vacuum step of a blank, which is the same stack with a layer of HfO₂, less this stack's.", "check_against_measurements": "This method missed its check: for six elements, differences between mean shifts were 0.32 V off, where 0.25 was allowed and predicting no change gives 0.44. That supports a large change's direction, and not its size. The other quantities are unchecked. No measured shift was compared for B. No measured shift was compared for Bi.", "limits": "There is no silicon channel, gate metal or fixed charge, and the layer was put at the interface by hand. The potentials have no explicit long-range electrostatics. PET-MAD's energies favour large dipoles more than r²SCAN's do, so it probably exaggerates differences between layers. The slab's free faces can set its gap. The melt's height is fixed by an assumed volume for each oxide, which the added thickness mostly repeats.", "note": "This is one small glass. Its step scatters from glass to glass by 0.6 to 1.2 V, depending on the layer, so only the mean of many is a prediction. A state's shares are as the DFT code divides it among the atoms, and another division would give other shares.", "zero_of_the_shifts": "The blank only adds HfO₂ to HfO₂, which should shift nothing, yet its vacuum step lies 0.26 ± 0.05 V from that of the stack with no layer, for an unknown cause. So the zero of these shifts is unsure by about that much, and those from the blank were mostly more negative than the measured ones.", "threshold_shift_of_all_cells_V": {"mean": -0.601, "standard_error": 0.066, "cells": 128, "mean_from_the_stack_with_no_layer": -0.336}, "r2SCAN": {"vacuum_step_hafnia_less_silica_eV": -0.761, "slab_gap_eV": 3.877, "highest_filled_state_shares": {"Si": 0.01, "O": 0.86, "Hf": 0.02, "Bi": 0.1, "B": 0.01}, "lowest_empty_state_shares": {"Si": 0.02, "O": 0.44, "Hf": 0.07, "Bi": 0.47, "B": 0.01}, "threshold_shift_V": -0.48, "largest_force_left_eV_per_angstrom": 0.078, "dopants": {"B": {"effective_coordination_number": 3.17, "oxygen_bond_angstrom": 1.395, "share_of_its_oxygens_on_Si": 0.25, "share_of_its_oxygens_on_Hf": 0.42}, "Bi": {"effective_coordination_number": 3.33, "oxygen_bond_angstrom": 2.174, "share_of_its_oxygens_on_Si": 0.23, "share_of_its_oxygens_on_Hf": 0.62}}, "Si_O_Si_bridges": 45, "oxygens_on_one_Si": 6, "O_O_bonds": 0}, "structure_from_the_learned_potentials": {"cell_angstrom": [10.5, 10.5, 29.0], "elements": "Si Si O O O O Si Si O Si Si Si O O Si O O O O O Si Si Si O Si Si O O Si Si O Si O O O O O Si Si O O O O O O O O O O O Si O Si O O O Si O O O Si O O O O O O O O Si Si O O O O O Hf Hf Hf O O O Hf O O O O O Hf O Hf O Hf O O O O Hf O O Hf O Hf Hf Hf O O Hf Hf O Hf O O O O O Hf O O O O O Hf Hf Hf O Hf O Hf O O O O O O Hf O O O O O Hf O Hf O O O O O Bi Bi O O O O O B O Bi O B B B Bi", "tags": "11101110100010000010101010011111000100001110011001001010010111100110010111211111121212222121212112221222111211222212111221212112221111222222112111111111111111111111", "positions_angstrom": [[1.882, 0.435, 12.323], [8.101, 1.089, 9.151], [1.683, 5.651, 9.425], [2.651, 1.291, 7.166], [2.022, 9.946, 13.611], [8.958, 9.176, 12.043], [4.856, 7.985, 12.148], [8.625, 1.405, 6.057], [5.08, 6.398, 12.375], [2.862, 2.906, 7.097], [1.826, 6.92, 8.449], [10.411, 3.842, 6.007], [3.916, 8.606, 13.304], [6.499, 3.457, 7.33], [7.624, 4.631, 7.374], [4.256, 3.054, 6.175], [7.015, 5.874, 6.55], [8.949, 10.359, 5.634], [6.336, 8.64, 12.276], [7.37, 8.236, 5.508], [9.288, 0.261, 11.814], [3.783, 0.12, 7.204], [2.698, 4.485, 9.824], [3.461, 9.398, 6.172], [7.774, 8.116, 11.702], [7.291, 8.768, 8.715], [8.755, 1.414, 7.7], [9.912, 5.281, 13.698], [0.46, 4.531, 14.731], [7.625, 4.015, 10.283], [10.36, 3.191, 15.368], [4.914, 4.974, 11.637], [2.096, 7.242, 5.303], [6.136, 8.044, 7.824], [7.091, 1.838, 5.57], [4.134, 3.954, 12.646], [9.135, 4.276, 6.92], [0.604, 6.722, 5.791], [6.324, 7.329, 6.361], [3.176, 3.6, 8.555], [2.58, 1.811, 12.8], [0.296, 0.661, 12.228], [7.53, 2.457, 9.809], [7.843, 4.937, 8.938], [9.776, 2.42, 5.425], [7.569, 7.986, 10.094], [1.808, 8.282, 9.369], [1.421, 3.504, 6.59], [3.222, 7.095, 7.626], [8.733, 4.325, 11.447], [3.409, 7.758, 6.148], [8.639, 8.682, 7.755], [8.522, 5.188, 12.843], [4.869, 7.239, 5.639], [4.156, 8.32, 10.713], [10.0, 7.893, 5.526], [8.78, 8.806, 6.107], [2.475, 10.308, 10.965], [7.026, 10.352, 8.962], [6.252, 4.344, 11.058], [2.588, 3.425, 12.594], [7.35, 4.616, 13.772], [2.049, 3.659, 11.066], [5.224, 0.85, 6.979], [3.758, 9.966, 8.665], [1.754, 4.144, 13.765], [4.006, 5.25, 10.343], [0.204, 5.249, 5.17], [0.657, 6.54, 7.408], [3.052, 9.209, 9.907], [5.748, 2.313, 6.458], [9.187, 0.569, 10.233], [3.268, 0.831, 18.08], [6.166, 2.399, 19.973], [7.929, 2.477, 23.825], [0.936, 2.432, 20.222], [7.509, 5.972, 18.567], [4.755, 4.223, 19.668], [4.805, 7.722, 19.775], [3.357, 6.432, 16.776], [0.739, 1.0, 18.012], [2.679, 5.982, 23.818], [10.159, 7.711, 19.683], [10.37, 2.48, 23.767], [0.972, 9.572, 19.988], [7.931, 5.976, 23.82], [2.672, 9.481, 23.822], [10.324, 7.732, 21.811], [9.075, 7.729, 23.397], [1.123, 7.604, 18.2], [6.488, 9.477, 22.297], [8.508, 0.731, 18.157], [9.076, 0.726, 23.399], [3.664, 2.422, 20.059], [7.601, 4.223, 22.008], [8.683, 7.734, 18.23], [7.05, 8.904, 16.445], [3.822, 0.728, 23.398], [5.074, 0.727, 21.813], [7.604, 0.724, 22.011], [2.19, 2.479, 18.655], [5.075, 7.726, 21.81], [3.822, 7.73, 23.394], [3.825, 4.229, 23.399], [9.973, 0.774, 19.684], [6.022, 7.648, 18.144], [6.216, 9.485, 20.124], [1.239, 5.982, 22.291], [7.536, 9.479, 18.503], [6.19, 6.015, 20.2], [6.489, 5.976, 22.296], [7.602, 7.728, 22.009], [5.074, 4.227, 21.814], [10.326, 0.728, 21.812], [8.622, 4.311, 18.19], [10.371, 5.981, 23.764], [2.089, 5.743, 18.178], [8.922, 2.508, 19.896], [5.98, 0.508, 17.962], [2.352, 7.732, 22.003], [2.354, 0.731, 22.006], [3.654, 9.345, 19.628], [6.488, 2.474, 22.298], [7.456, 2.59, 18.294], [1.236, 9.481, 22.292], [8.974, 9.489, 19.972], [4.746, 0.678, 19.615], [10.366, 9.481, 23.767], [1.239, 2.48, 22.294], [2.677, 2.481, 23.823], [0.875, 4.08, 18.212], [5.157, 7.649, 15.802], [8.965, 6.01, 20.03], [3.379, 4.032, 18.129], [5.113, 9.477, 23.765], [9.076, 4.225, 23.395], [5.119, 2.477, 23.771], [5.121, 5.981, 23.77], [7.924, 9.477, 23.83], [2.353, 4.23, 22.008], [3.64, 6.102, 19.575], [10.029, 4.248, 19.721], [10.325, 4.226, 21.809], [2.001, 9.619, 18.138], [3.482, 8.801, 16.956], [9.03, 0.37, 14.982], [7.124, 6.363, 16.465], [0.826, 9.464, 16.421], [6.719, 0.638, 14.444], [0.378, 1.094, 15.544], [0.174, 7.699, 15.415], [8.197, 6.722, 12.367], [1.942, 7.667, 14.256], [6.108, 4.368, 18.244], [7.132, 2.872, 16.334], [0.83, 5.655, 15.89], [6.354, 7.596, 16.608], [8.305, 1.086, 12.788], [5.468, 10.276, 15.877], [0.982, 5.914, 20.112], [3.934, 7.599, 16.5], [2.61, 8.698, 13.733], [8.016, 0.727, 14.11], [6.178, 4.507, 15.52]]}, "structure_after_r2SCAN": {"cell_angstrom": [10.5, 10.5, 29.0], "elements": "Si Si O O O O Si Si O Si Si Si O O Si O O O O O Si Si Si O Si Si O O Si Si O Si O O O O O Si Si O O O O O O O O O O O Si O Si O O O Si O O O Si O O O O O O O O Si Si O O O O O Hf Hf Hf O O O Hf O O O O O Hf O Hf O Hf O O O O Hf O O Hf O Hf Hf Hf O O Hf Hf O Hf O O O O O Hf O O O O O Hf Hf Hf O Hf O Hf O O O O O O Hf O O O O O Hf O Hf O O O O O Bi Bi O O O O O B O Bi O B B B Bi", "tags": "11101110100010000010101010011111000100001110011001001010010111100110010111211111121212222121212112221222111211222212111221212112221111222222112111111111111111111111", "positions_angstrom": [[1.963, 0.38, 12.28], [8.125, 1.064, 9.141], [1.708, 5.65, 9.43], [2.651, 1.291, 7.166], [2.053, 9.853, 13.531], [9.021, 9.183, 11.991], [4.934, 7.938, 12.093], [8.625, 1.405, 6.057], [5.157, 6.357, 12.326], [2.862, 2.906, 7.097], [1.826, 6.92, 8.449], [10.411, 3.842, 6.007], [3.96, 8.567, 13.216], [6.499, 3.457, 7.33], [7.624, 4.631, 7.374], [4.256, 3.054, 6.175], [7.015, 5.874, 6.55], [8.949, 10.359, 5.634], [6.41, 8.592, 12.263], [7.37, 8.236, 5.508], [9.377, 0.255, 11.714], [3.783, 0.12, 7.204], [2.724, 4.484, 9.823], [3.461, 9.398, 6.172], [7.853, 8.095, 11.675], [7.291, 8.768, 8.715], [8.755, 1.414, 7.7], [10.041, 5.195, 13.548], [0.515, 4.383, 14.599], [7.676, 3.982, 10.251], [10.382, 3.049, 15.181], [4.98, 4.94, 11.592], [2.096, 7.242, 5.303], [6.136, 8.044, 7.824], [7.091, 1.838, 5.57], [4.229, 3.896, 12.596], [9.135, 4.276, 6.92], [0.604, 6.722, 5.791], [6.324, 7.329, 6.361], [3.176, 3.6, 8.555], [2.699, 1.733, 12.755], [0.384, 0.647, 12.154], [7.568, 2.426, 9.796], [7.843, 4.937, 8.938], [9.776, 2.42, 5.425], [7.602, 7.972, 10.073], [1.829, 8.266, 9.378], [1.421, 3.504, 6.59], [3.222, 7.095, 7.626], [8.853, 4.312, 11.318], [3.409, 7.758, 6.148], [8.639, 8.682, 7.755], [8.633, 5.142, 12.723], [4.869, 7.239, 5.639], [4.246, 8.271, 10.646], [10.0, 7.893, 5.526], [8.78, 8.806, 6.107], [2.556, 10.259, 10.938], [7.026, 10.352, 8.962], [6.311, 4.302, 11.025], [2.694, 3.344, 12.55], [7.464, 4.507, 13.587], [2.115, 3.615, 11.049], [5.224, 0.85, 6.979], [3.758, 9.966, 8.665], [1.868, 4.028, 13.732], [4.052, 5.228, 10.318], [0.204, 5.249, 5.17], [0.657, 6.54, 7.408], [3.107, 9.16, 9.891], [5.748, 2.313, 6.458], [9.284, 0.523, 10.127], [3.411, 0.582, 17.625], [6.29, 2.175, 19.484], [8.052, 2.228, 23.349], [1.063, 2.178, 19.759], [7.657, 5.746, 18.1], [4.885, 3.996, 19.19], [4.938, 7.469, 19.31], [3.536, 6.141, 16.316], [0.864, 0.789, 17.564], [2.802, 5.733, 23.343], [10.302, 7.474, 19.215], [10.493, 2.231, 23.292], [1.102, 9.351, 19.529], [8.054, 5.727, 23.344], [2.795, 9.232, 23.347], [10.447, 7.484, 21.335], [9.198, 7.48, 22.922], [1.307, 7.389, 17.787], [6.611, 9.228, 21.822], [8.652, 0.493, 17.694], [9.199, 0.477, 22.924], [3.8, 2.184, 19.606], [7.724, 3.975, 21.532], [8.868, 7.495, 17.72], [7.18, 8.679, 15.965], [3.945, 0.479, 22.922], [5.197, 0.478, 21.337], [7.726, 0.476, 21.536], [2.34, 2.238, 18.21], [5.198, 7.477, 21.335], [3.945, 7.481, 22.919], [3.948, 3.98, 22.924], [10.097, 0.535, 19.23], [6.177, 7.444, 17.693], [6.347, 9.242, 19.66], [1.362, 5.733, 21.816], [7.673, 9.234, 18.03], [6.327, 5.77, 19.724], [6.612, 5.727, 21.821], [7.725, 7.479, 21.534], [5.197, 3.978, 21.339], [10.449, 0.479, 21.336], [8.739, 4.068, 17.732], [10.494, 5.732, 23.289], [2.201, 5.499, 17.697], [9.046, 2.265, 19.439], [6.12, 0.253, 17.521], [2.475, 7.484, 21.528], [2.477, 0.482, 21.531], [3.788, 9.084, 19.136], [6.611, 2.225, 21.822], [7.588, 2.331, 17.833], [1.359, 9.233, 21.817], [9.098, 9.234, 19.499], [4.874, 0.427, 19.158], [10.489, 9.233, 23.292], [1.362, 2.232, 21.819], [2.8, 2.232, 23.348], [1.016, 3.816, 17.77], [5.292, 7.421, 15.361], [9.1, 5.784, 19.554], [3.518, 3.785, 17.66], [5.236, 9.228, 23.29], [9.199, 3.977, 22.92], [5.242, 2.228, 23.296], [5.244, 5.732, 23.295], [8.047, 9.228, 23.355], [2.476, 3.981, 21.532], [3.779, 5.86, 19.103], [10.154, 4.001, 19.252], [10.448, 3.978, 21.334], [2.132, 9.374, 17.687], [3.531, 8.529, 16.435], [8.953, 0.283, 14.785], [7.254, 6.142, 16.018], [0.811, 9.258, 16.067], [6.683, 0.552, 14.066], [0.359, 0.924, 15.263], [0.135, 7.518, 15.1], [8.329, 6.703, 12.308], [1.921, 7.511, 13.923], [6.224, 4.175, 17.744], [7.181, 2.609, 15.908], [0.874, 5.534, 15.738], [6.497, 7.378, 16.144], [8.4, 1.16, 12.607], [5.534, 10.042, 15.468], [1.108, 5.661, 19.636], [4.057, 7.332, 16.031], [2.624, 8.587, 13.578], [8.004, 0.706, 13.877], [6.182, 4.294, 15.238]]}, "run_times": ["melt and quench of 2 cells with the learned potential PET-MAD, 64 runs (164 atoms): 2,165 to 8,249 s each on 4 vCPUs (AMD EPYC, Intel Xeon).", "r²SCAN relaxation, 128 runs (164 atoms): 113 to 926 s each on 16 vCPUs (AMD EPYC, Intel Xeon).", "HSE06 single point, 4 runs (164 atoms): 850 to 1,168 s each on 16 vCPUs (Intel Xeon)."]}